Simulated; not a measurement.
{"formula": "Ti3S", "space_group": "P4_2/n", "property": "relaxed structure and formation energy", "method": {"name": "r²SCAN", "program": "dft", "known_error": "On compounds other than oxides and halides in our tests, it missed measured formation enthalpies by 0.06 eV per atom and volumes by 1.6% on average. Its competing phases and elements may have used any of our builds. Put on one zero, their energies agreed within 0.13 meV per atom in nine of ten, but about one magnetic run in fifty ended in another state."}, "notes": ["A learned potential took the relaxation's first steps, and DFT finished it. No distortion of lower symmetry was looked for, except any that an order of spins or orbitals brings, so the crystal may be unstable against one.", "The hull is built from a list of measured and predicted phases of these elements, in the same method. Most of those were relaxed by a learned potential and then loosely by DFT, which in a few left the potential's cell as it was.", "In our tests the cohesive energies of 22 transition metals missed by 0.4 eV per atom on average, and a compound carries its elements' errors in proportion.", "The states at the Fermi level are averaged over about 0.1 eV.", "A label such as Ti1 counts that element's sites, in the structure's order.", "The formation energy is relative to ω-Ti (lower in r²SCAN than its usual form) and orthorhombic S₈."], "caution": "Some of these results are doubtful; see the notes after them.", "structure": {"origin_choice": 2, "cell": {"a": 9.79, "c": 4.963}, "sites": [["Ti", "8g", 0.0347, 0.5692, 0.2321], ["Ti", "8g", 0.1102, 0.2222, 0.0316], ["Ti", "8g", 0.1442, 0.6641, 0.705], ["S", "8g", 0.0431, 0.2108, 0.5383]], "relaxed_in": "r²SCAN", "before_relaxation": {"source": "a guess, made by putting other elements into another crystal's structure, and relaxing or resizing it with learned potentials", "space_group": "P4_2/n", "origin_choice": 2, "cell": {"a": 9.866, "c": 4.93}, "sites": [["Ti", "8g", 0.0327, 0.5711, 0.2336], ["Ti", "8g", 0.1109, 0.2232, 0.0315], ["Ti", "8g", 0.1453, 0.6664, 0.7108], ["S", "8g", 0.0436, 0.2088, 0.5352]]}}, "values": {"formation_energy_eV_per_atom": -0.915, "energy_above_hull_meV_per_atom": 5, "cohesive_energy_eV_per_atom": 5.17, "band_gap_eV": 0.0, "states_at_fermi_level_per_eV_per_atom": 0.71, "unenhanced_sommerfeld_coefficient_mJ_per_K2_per_mol_of_atoms": 1.68, "density_g_per_cm3": 4.91, "volume_Å3_per_atom": 14.87, "magnetic_order": "antiferromagnetic", "kind_of_order_is_decided_in_this_method": false, "net_moment_μB_per_formula_unit": 0.0, "dimensions_of_bonding": 3, "is_polar": false, "nearest_neighbours_Å": {"Ti–S": 2.45}, "neighbours": {"Ti1": "3 S (1 at 2.45, 1 at 2.55 and 1 at 2.60 Å) and 10 Ti at 2.74 to 3.08 Å", "Ti2": "4 S at 2.50 to 2.60 Å and 10 Ti (8 at 2.79 to 3.03 and 2 at 3.42 Å)", "Ti3": "2 S at 2.48 and 2.51 Å and 12 Ti at 2.67 to 3.12 Å", "S": "9 Ti at 2.45 to 2.60 Å"}, "lowest_mixture_of_other_formulas": [{"formula": "Ti2S", "space_group": "Pnnm", "share_of_atoms": 0.75, "formation_energy_eV_per_atom": -1.209, "structure_is_from": "the Materials Project"}, {"formula": "Ti", "share_of_atoms": 0.25}], "energy_above_that_mixture_meV_per_atom": -8}, "measured": ["Measured on Ti3S (phase not stated): band gap 0 eV (metallic, no gap)."], "notes_on_the_results": {"notes": ["Through its 3 S, Ti1 shares edges with 3 Ti, and corners with 18 Ti (Ti–S–Ti 66 to 137°). Through its 4 S, Ti2 shares edges with 7 Ti, and corners with 18 Ti (Ti–S–Ti 67 to 150°). Through its 2 S, Ti3 shares corners with 16 Ti (Ti–S–Ti 66 to 146°).", "The crystal lies 5 meV per atom above another structure of this formula, one from Alexandria in space group Cmcm. That structure has a formation energy of −0.920 eV per atom and 15.0 Å³ per atom, and is listed with 8 atoms in its primitive cell. On its own mesh of k-points, that structure's gap is zero in r²SCAN.", "The relaxed crystal is itself among the listed phases, one built by analogy with a form of Ti₃Si.", "The magnetic order is undecided, since the lowest states are too close to rank with confidence. Only some starts reach its moments, and DFT often gives such a metal moments that the real one lacks, so this one's may not be real."]}, "run_times": {"relaxation_and_ground_state": ["The learned potential PET-MAD, first guess at the structure, which DFT may not use (32 atoms): 15 s on 4 vCPUs (AMD EPYC).", "r²SCAN single point (32 atoms, 24 k-points, spin-polarised): 49 s on 4 vCPUs (AMD EPYC).", "r²SCAN single point, 13 runs: from 9 s (32 atoms, 64 k-points, light settings) to 88 s (32 atoms, 180 k-points, spin-polarised) on 16 vCPUs (AMD EPYC), summing to 7.4 min.", "r²SCAN relaxation, 2 runs (32 atoms, 80 k-points, spin-polarised, 6 steps): 61 to 68 s each on 16 vCPUs (AMD EPYC).", "r²SCAN single point with band energies (32 atoms, 180 k-points, bands at 166 k-points, spin-polarised): 3.0 min on 16 vCPUs (AMD EPYC).", "Together these used 3.4 vCPU-hours."]}}